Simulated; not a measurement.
{"formula": "Zr2NiGa3", "space_group": "Cm", "property": "relaxed structure and formation energy", "method": {"name": "r²SCAN", "program": "dft", "known_error": "On alloys and other crystals with few anions or none in our tests, it missed measured formation enthalpies by 0.05 eV per atom and volumes by 1.5% on average. Its competing phases and elements may have used any of our builds. Put on one zero, their energies agreed within 0.13 meV per atom in nine of ten, but about one magnetic run in fifty ended in another state."}, "notes": ["A learned potential took the relaxation's first steps, and DFT finished it. No distortion of lower symmetry was looked for, except any that an order of spins or orbitals brings, so the crystal may be unstable against one.", "The hull is built from a list of measured and predicted phases of these elements, in the same method. Most of those were relaxed by a learned potential and then loosely by DFT, which in a few left the potential's cell as it was.", "In our tests the cohesive energies of 22 transition metals missed by 0.4 eV per atom on average, and a compound carries its elements' errors in proportion.", "The states at the Fermi level are averaged over about 0.1 eV.", "A label such as Zr1 counts that element's sites, in the structure's order.", "The formation energy is relative to ω-Zr (lower in r²SCAN than its usual form), ferromagnetic fcc Ni and α-Ga.", "Our list of phases has no other structure of this formula, so none was compared.", "The relaxed crystal is itself among the listed phases, one from the Materials Project."], "values": {"formation_energy_eV_per_atom": -0.652, "energy_above_hull_meV_per_atom": 20, "cohesive_energy_eV_per_atom": 4.74, "band_gap_eV": 0.0, "states_at_fermi_level_per_eV_per_atom": 0.46, "unenhanced_sommerfeld_coefficient_mJ_per_K2_per_mol_of_atoms": 1.08, "density_g_per_cm3": 7.52, "volume_Å3_per_atom": 16.57, "magnetic_order": "none", "dimensions_of_bonding": 3, "is_polar": true, "nearest_neighbours_Å": {"Ni–Ga": 2.36, "Ga–Ga": 2.51, "Zr–Ga": 2.84}, "neighbours": {"Zr1": "9 Ga at 2.86 to 3.05 Å, 3 Ni (1 at 2.98 and 2 at 3.08 Å) and 4 Zr (1 at 3.32, 1 at 3.34 and 2 at 3.70 Å)", "Zr2": "9 Ga at 2.84 to 3.29 Å, 3 Ni (2 at 2.85 and 1 at 2.94 Å) and 4 Zr (1 at 3.32, 1 at 3.34 and 2 at 3.70 Å)", "Ni": "4 Ga (2 at 2.36, 1 at 2.37 and 1 at 2.53 Å) and 6 Zr at 2.85 to 3.08 Å", "Ga1": "3 Ga (2 at 2.51 and 1 at 2.56 Å), 1 Ni at 2.53 Å and 6 Zr at 2.88 to 3.05 Å", "Ga2": "1 Ni at 2.37 Å, 3 Ga (2 at 2.51 and 1 at 2.85 Å) and 6 Zr (5 at 2.84 to 2.91 and 1 at 3.29 Å)", "Ga3": "2 Ni at 2.36 Å, 2 Ga at 2.56 and 2.85 Å and 6 Zr at 2.86 to 3.00 Å"}, "lowest_mixture_of_other_formulas": [{"formula": "Zr2Ga3", "space_group": "Fdd2", "share_of_atoms": 0.417, "formation_energy_eV_per_atom": -0.686, "structure_is_from": "the Materials Project"}, {"formula": "ZrNiGa2", "space_group": "Cmcm", "share_of_atoms": 0.333, "formation_energy_eV_per_atom": -0.641, "structure_is_from": "Alexandria"}, {"formula": "ZrNiGa", "space_group": "P-62m", "share_of_atoms": 0.25, "formation_energy_eV_per_atom": -0.691, "structure_is_from": "the Materials Project"}], "energy_above_that_mixture_meV_per_atom": 20}, "structure": {"cell": {"a": 9.796, "b": 4.132, "c": 6.56, "beta": 131.51}, "sites": [["Zr", "2a", 0, 0, 0], ["Zr", "2a", 0.0811, 0, 0.5786], ["Ni", "2a", 0.3699, 0, 0.5546], ["Ga", "2a", 0.3758, 0, 0.1747], ["Ga", "2a", 0.6835, 0, 0.9547], ["Ga", "2a", 0.7154, 0, 0.4199]], "relaxed_in": "r²SCAN", "before_relaxation": {"source": "a calculated one from the Materials Project", "space_group": "Cm", "cell": {"a": 9.86, "b": 4.168, "c": 6.58, "beta": 131.31}, "sites": [["Zr", "2a", 0, 0, 0], ["Zr", "2a", 0.0829, 0, 0.5802], ["Ni", "2a", 0.3708, 0, 0.5572], ["Ga", "2a", 0.378, 0, 0.1765], ["Ga", "2a", 0.6845, 0, 0.956], ["Ga", "2a", 0.7161, 0, 0.4184]]}}, "notes_on_the_results": {"notes": ["No lower state came from starting with parallel or opposed spins."]}, "run_times": {"relaxation_and_ground_state": ["r²SCAN single point, 8 runs: from 14 s (6 atoms, 360 k-points, spin-polarised, light settings) to 2.4 min (12 atoms, 180 k-points, spin-polarised, light settings) on 4 vCPUs, summing to 5.4 min.", "r²SCAN single point, 2 runs (12 atoms, 180 k-points, spin-polarised, light settings): 11 to 14 s each on 16 vCPUs (AMD EPYC).", "r²SCAN relaxation (6 atoms, 384 k-points, 6 steps): 23 s on 4 vCPUs (AMD EPYC).", "r²SCAN single point with band energies (6 atoms, 480 k-points, bands at 641 k-points): 29 s on 4 vCPUs (AMD EPYC 9R45).", "Together these used 32 vCPU-minutes."]}}